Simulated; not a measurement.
{"formula": "LiTmSn", "space_group": "P6_3mc", "property": "orbital make-up of the electronic states", "method": {"name": "r²SCAN, with Löwdin's projections of the states", "program": "our DFT code", "known_error": "In our tests on 61 crystals, our DFT code and VASP agreed within 0.05 eV on a centre and 1 point on a share nine times in ten, but another choice of orbitals often changes a share by 10 to 60% of itself, and typically moves a centre by 0.1 eV, or by 0.3 for an early metal's d and 0.7 for a metal's p."}, "notes": ["Our DFT code projects the states on free atoms' orbitals, made orthogonal by Löwdin's method, and our own script averages over energy, so counts and shares are approximate.", "A shell's centre is the mean energy of the middle 80% of its filled states, over all its element's atoms, and its marks are the means around their 10% and 90% points. Its count includes its share of the bonds, so a formally empty shell has one too.", "Energies are from the Fermi level, and states are counted down to −17 eV. A shell may have gaps between its marks, so its centre is a mean and needn't be a level. Weight in a distant band can pull a mark far out, and the centre too.", "Densities of states are of both spins, and are converged to about 5%, except beside narrow peaks and in dips. Those at the Fermi level are averaged over about 0.1 eV, so beside a steep edge they take in its tail.", "The rest of the states lies in shells that aren't named, such as most elements' outer s, or in no orbital, as between the atoms. Most metals' empty p shells aren't projected on, so their neighbours' counts and shares take in part of that weight.", "The d shell of Tm is wide enough to take in part of the neighbours' states, so its weight in the filled states and at the Fermi level can be too high.", "These states are calculated without spin–orbit coupling, which would split Sn 5p.", "The remaining notes are on the crystal's structure and ground state.", "Tm is calculated as trivalent, with its 4f electrons held in the core, so their moment and levels are left out. Its PAW file is pslibrary's, regenerated with an added f projector that was set by agreement with VASP.", "The ground state's values with spin–orbit coupling are our DFT code's without it, plus the changes that VASP finds in r²SCAN, since our DFT code can't add it with our PAW files that hold 4f electrons in the core."], "caution": "The crystal's structure or ground state is in some doubt; see the notes after the results.", "values": {"filled_shells": {"Tm 5d": {"electrons_per_atom": 2.0, "centre_eV": -1.97, "lower_mark_eV": -6.2, "upper_mark_eV": -0.6}, "Sn 5s": {"electrons_per_atom": 1.4, "centre_eV": -7.39, "lower_mark_eV": -8.1, "upper_mark_eV": -5.7}, "Sn 5p": {"electrons_per_atom": 3.5, "centre_eV": -1.94, "lower_mark_eV": -3.5, "upper_mark_eV": -0.8}}, "states_at_the_fermi_level_per_eV_per_atom": 0.17, "mean_states_per_eV_per_atom_in_ranges_from_the_fermi_level": {"−1.5 to 0 eV": 0.52, "−0.3 to 0 eV": 0.16, "0 to 0.3 eV": 0.18, "0 to 1.5 eV": 0.35}, "shares_at_the_fermi_level_percent": {"Tm 5d": 75, "Sn 5p": 16, "the rest": 8}, "states_at_the_fermi_level_per_eV_per_atom_of_its_element": {"Tm 5d": 0.39, "Sn 5s": 0.002, "Sn 5p": 0.083}}, "structure": {"cell": {"a": 9.255, "c": 7.195}, "sites": [["Li", "2b", "1/3", "2/3", 0], ["Li", "6c", 0.1668, 0.8332, 0.384], ["Tm", "2a", 0, 0, 0.1744], ["Tm", "6c", 0.4884, 0.5116, 0.6809], ["Sn", "2b", "1/3", "2/3", 0.4165], ["Sn", "6c", 0.1667, 0.8333, 0.9438]], "relaxed_in": "r²SCAN", "starting_structure": "a calculated one from the Materials Project"}, "ground_state": {"method": "r²SCAN", "program": "our DFT code", "energy_above_hull_meV_per_atom": 0, "magnetic_order_without_4f_moments": "none"}, "notes_on_the_results": {"notes": ["Within 1.5 eV of the Fermi level the density of states, per eV and atom and averaged over about 0.1 eV, is highest (1.09) at the lower end of that range. Within 1.5 eV of the Fermi level it is lowest (0.16) at −0.05 eV.", "The remaining notes are on the crystal's structure and ground state.", "The ground state's bands, in r²SCAN, touch or overlap only slightly, and that functional can close a real gap."]}, "run_times": {"this_property": ["Our DFT code, r²SCAN single point with density of states (24 atoms, 5×5×5 k-mesh, 576-point k-mesh for the density of states): 70 s on 16 vCPUs (AMD EPYC)."]}}